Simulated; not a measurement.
{"formula": "Sr2SnSe5", "space_group": "P2_12_12", "property": "relaxed structure and ground state", "method": {"name": "BEEF-vdW", "program": "VASP 6.6.1", "in_general": "The crystal is relaxed with density functional theory in VASP, a plane-wave PAW code, using BEEF-vdW, a nonlocal van der Waals functional that was trained on molecules, solids and surfaces, with spin. DFT starts from a learned potential's guess (PET-MAD or PET-OMat) where that lies near the starting structure, and from the starting structure too where the guess goes far. A few collinear magnetic orders are tried wherever a moment survives, and the relaxation keeps the starting symmetry unless such an order lowers it. All this is at 0 K, for perfectly ordered crystals, without zero-point energy, spin–orbit coupling or a Hubbard U. VASP gives the energies, forces and stresses, and our own optimiser moves the atoms and the cell, with the stress corrected for the finite cutoff."}, "values": {"volume_Å3_per_atom": 28.81, "density_g_per_cm3": 4.96, "formation_energy_eV_per_atom": -1.214, "band_gap_eV": 0.94, "least_direct_gap_eV": 0.98, "magnetic_order": "none"}, "structure": {"cell": {"a": 12.334, "b": 16.976, "c": 8.806}, "sites": [["Sr", "4c", 0.1152, 0.1798, 0.2559], ["Sr", "4c", 0.1188, 0.1805, 0.7577], ["Sr", "4c", 0.2447, 0.432, 0.242], ["Sr", "4c", 0.2474, 0.4304, 0.7411], ["Sn", "4c", 0.0523, 0.6038, 0.5081], ["Sn", "4c", 0.0908, 0.6734, 0.9851], ["Se", "2a", 0, 0, 0.3475], ["Se", "2a", 0, 0, 0.8414], ["Se", "2b", 0, 0.5, 0.2815], ["Se", "2b", 0, 0.5, 0.7266], ["Se", "4c", 0.0575, 0.8907, 0.5105], ["Se", "4c", 0.0615, 0.8923, 0.0104], ["Se", "4c", 0.1202, 0.3256, 0.9951], ["Se", "4c", 0.1319, 0.3197, 0.4946], ["Se", "4c", 0.1268, 0.7361, 0.7188], ["Se", "4c", 0.1321, 0.7508, 0.2291], ["Se", "4c", 0.2419, 0.0735, 0.5138], ["Se", "4c", 0.2466, 0.5712, 0.9873]], "relaxed_in": "BEEF-vdW", "starting_structure": "a measured one from the Crystallography Open Database", "before_relaxation": {"space_group": "P2_12_12", "cell": {"a": 12.057, "b": 16.583, "c": 8.639}, "sites": [["Sr", "4c", 0.1148, 0.1787, 0.2545], ["Sr", "4c", 0.1172, 0.1793, 0.7584], ["Sr", "4c", 0.2457, 0.4294, 0.2415], ["Sr", "4c", 0.247, 0.4291, 0.7404], ["Sn", "4c", 0.053, 0.6034, 0.5], ["Sn", "4c", 0.0927, 0.674, 0.9855], ["Se", "2a", 0, 0, 0.3489], ["Se", "2a", 0, 0, 0.8433], ["Se", "2b", 0, 0.5, 0.273], ["Se", "2b", 0, 0.5, 0.7204], ["Se", "4c", 0.0579, 0.8914, 0.5117], ["Se", "4c", 0.061, 0.8933, 0.0115], ["Se", "4c", 0.1179, 0.3254, 0.9945], ["Se", "4c", 0.1279, 0.3186, 0.495], ["Se", "4c", 0.1309, 0.7389, 0.723], ["Se", "4c", 0.1333, 0.7482, 0.2344], ["Se", "4c", 0.2424, 0.0731, 0.5132], ["Se", "4c", 0.2454, 0.5698, 0.9876]]}}, "measured": ["Measured at an unlisted temperature: a = 12.057 Å, b = 16.583 Å and c = 8.639 Å (Assoud et al., Chemistry of Materials, 2004; COD 4000404). The relaxed volume is 6.8% larger. In the measured cell, the relaxed fractional coordinates put every atom within 0.08 Å of its measured place."], "notes_on_the_results": {"notes": ["Relaxed Sr₂SnSe₅: space group P2_12_12, 64 atoms in the primitive cell, 28.81 Å³ per atom, 4.96 g/cm³", "Neighbours: Sr1, Sr2 and Sr3 have 9 Se at 3.18 to 3.70 Å. Sr4 has 9 Se at 3.20 to 3.42 Å. Sn1 has 5 Se at 2.60 to 3.05 Å [1 more Se at 3.64 Å]. Sn2 has 4 Se at 2.57 to 2.61 Å [SnSe₄, with angles of 99 to 138°]. Se1 and Se2 have 2 Se at 2.45 to 2.48 Å (106 to 108° apart) and 4 Sr at 3.42 to 3.48 Å. Se3 and Se4 have 2 Sn at 2.69 to 2.74 Å (86 to 89° apart) and 2 Sr at 3.25 to 3.27 Å. Se5 and Se6 have 1 Se at 2.45 to 2.48 Å and 4 Sr at 3.28 to 3.38 Å. Se7, Se8, Se11 and Se12 have 1 Sn at 2.59 to 2.62 Å and 4 Sr at 3.18 to 3.38 Å. Se9 has 2 Sn at 2.61 and 3.05 Å and 3 Sr (1 at 3.33, 1 at 3.36 and 1 at 3.70 Å). Se10 has 1 Sn at 2.57 Å and 3 Sr (1 at 3.28, 1 at 3.30 and 1 at 3.40 Å). The shortest Sn–Sn distance is 3.75 Å.", "Formation energy: −1.214 eV per atom, from fcc Sr (space group Fm-3m), grey Sn (space group Fd-3m) and trigonal Se (space group P3_121).", "Magnetism: no moments survive from a start with parallel spins.", "Band gap (BEEF-vdW): 0.94 eV, indirect, from the zone-boundary point k = (0, 0, 0.5) to Γ. The least direct gap is 0.98 eV, at Γ. Here k is in the reciprocal axes of the conventional cell."]}, "run_times": {"this_calculation": ["The learned potential PET-MAD, first guess at the structure, which DFT may not use (64 atoms): 13 s on 4 vCPUs (AMD EPYC).", "VASP, BEEF-vdW single point, 2 runs (64 atoms): 21 min (4 k-points, spin-polarised, light settings) and 33 min (12 k-points) on 32 vCPUs (AMD EPYC).", "The learned potential PET-OMat, finite-difference Hessian to precondition DFT's relaxation (64 atoms): 17 s on 4 vCPUs (Intel Xeon).", "VASP, BEEF-vdW relaxation (64 atoms, 8 k-points, 4 steps): 58 min on 32 vCPUs (AMD EPYC).", "VASP, BEEF-vdW single point with band energies (64 atoms, 12 k-points, bands at 87 k-points): 5.3 h on 32 vCPUs (AMD EPYC).", "Together these used 229 vCPU-hours."]}}